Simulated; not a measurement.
{"property": "cleavage", "host": "Y", "host_structure": "hcp", "plane": "(1 1 -2 0)", "series": ["The cleavage of hcp Y", "The cleavage of hcp crystals on (1 1 -2 0)"], "definition": "The work of separation is the energy to part the crystal at a cut, per unit area, and so is the sum of the two new faces' energies. The rigid one moves the two sides apart with no atom relaxed, and the traction is its slope with the opening. The cut is the one with the lowest relaxed work that was found in the plane's own cell, and the lowest work also counts any wider cell that was searched. Griffith's toughness is the stress intensity at which a sharp mode-I crack on this plane releases the lowest work, by anisotropic elasticity in plane strain. It is given as a range over the directions of the crack's front. It leaves out lattice trapping and plastic flow, so a ductile metal's real toughness is far higher. The z axis is the plane's normal, so a slab's upper face is (1 1 -2 0).", "method": "r²SCAN in VASP 6.6.1 (a patched build), on 18 atoms that are 16.6 Å thick, in a cell of 5.69 × 6.38 Å, with about 12.5 Å of vacuum once they're apart. The learned potential PET-MAD ranked 2 cuts of the plane's own cell, and searched the lowest for other forms, in 64 relaxations from shakes and bursts of heat. It searched 3 doubled cells likewise, for reconstructions and stepped cuts, in 257 more. r²SCAN then relaxed the starts that are listed, and every value and structure here is DFT's. No atom was added or removed, and a reconstruction of a longer period would be missed. Proposed forms in which a layer peels off, or a whole dense plane of a clean face slides onto other sites, were left out, since in a metastable crystal they begin another phase. The slab's middle, with 6 of its atoms, was held as in the crystal. The rest was relaxed on 32 k-points, and the energy is on 98 k-points, with Methfessel–Paxton smearing of 0.16 eV and, where its faces differ, a dipole correction. A relaxation had that only if the slab has a gap and its two vacuum levels differ by over 1 eV. The closed cell has the same points in the plane, and its cut was opened by lengthening its third vector, with fewer points along that as it opens, which can move the curve's tail by up to 3% of the work. All values are from plane waves to 600 eV and the PAW dataset Y_sv. Stresses were corrected for the basis's Pulay stress. The clean cells were run without spin. PBEsol, RPBE and r²SCAN+rVV10 repeated the key energies, and the traction at r²SCAN's peak, as single points on its structures, strained to their own lattices, but for r²SCAN+rVV10, which is on r²SCAN's. The other functionals had the starting moments of r²SCAN's magnetic states, and tried no others. Bader's charges aren't given, since this crystal's density seems to have maxima between its atoms, each of which critic2 gives to one neighbour by chance. Neighbours are listed out to 4.34 Å, or to 1.22 times the nearest one's distance if that is more, and gaps are those on the k-mesh. There is no spin–orbit coupling, zero-point motion or temperature.", "known_errors": "The main method missed its check against published measurements, most of them taken from abstracts or at second hand: Griffith's toughness was off by 64% (1.3 MPa√m) at the median of 12 measured planes of metallic crystals, and too low in 9, as plastic flow adds to the real one, and the order was right in 60% of the pairs whose measurements differ by over 30%. The plane of lowest toughness was one that is seen to cleave most readily in 36 of 47 crystals. In a sample of planes, a finer k-mesh or a thicker slab moved the work by under 1%, but by 3% where a face reconstructs deeply. Single points in a second code, our DFT code, on the same structures gave most works within 2%, and all within about 4%. With dispersion a slab still attracts its images: twice the vacuum raised such functionals' works by up to 0.013 J/m², which is 3% of a layered crystal's. A harder search of the wider cells was then added wherever a wider form competes, except in metallic elements, but such a plane may have a still lower one. The traction is that of the cut of the lowest rigid work, and on the learned potential another cut's peak is over 10% lower in 4% of planes.", "doubts": ["r²SCAN gives the unstrained Y moments of up to 0.39 μB, which lower it by 30 meV an atom. It isn't a ferromagnet, so that was taken as the functional's error, and its own atoms were given no moments."], "rigid_work_of_separation_J_per_m2": {"r2SCAN": 2.24, "PBEsol": 2.3, "RPBE": 1.938, "r2SCAN+rVV10": 2.47}, "relaxed_work_of_separation_J_per_m2": {"r2SCAN": 2.18, "PBEsol": 2.23, "RPBE": 1.877, "r2SCAN+rVV10": 2.4}, "agreement_on_the_lowest_work": "The methods span 0.523 J/m², or 24% of their mean size.", "peak_traction_GPa": {"r2SCAN": 9.26, "PBEsol": 9.64, "RPBE": 8.21, "r2SCAN+rVV10": 9.69}, "agreement_on_the_traction": "The methods span 1.48 GPa, or 16% of their mean size.", "opening_at_the_peak_r2SCAN_ang": 0.9, "Griffith_toughness_r2SCAN_MPa_sqrt_m": [0.381, 0.384], "stiffness_along_the_normal_r2SCAN_GPa": 78, "cut": {"bonds_broken_in_the_cell": "4 Y–Y of 3.55 Å, 8 Y–Y of 3.69 Å", "outermost_atoms": "2 Y on both faces", "gap_between_its_atomic_planes_ang": 1.84, "bonds_broken_per_nm2": 33.0, "rigid_work_per_broken_bond_r2SCAN_eV": 0.42}, "perfect_crystal_r2SCAN": {"space_group": "P6_3/mmc (194)", "conventional_cell_to_which_the_indices_refer": {"a_ang": 3.686, "c_ang": 5.694, "gamma": 120.0}, "atoms": [{"element": "Y", "neighbours_ang": "6 Y at 3.555, 6 Y at 3.686"}]}, "rigid_opening_r2SCAN": {"columns": ["opening_ang", "energy_J_per_m2", "traction_GPa"], "rows": ["0 | 0.0 | 0.0", "0.15 | 0.027 | 3.46", "0.3 | 0.1 | 5.97", "0.45 | 0.204 | 7.65", "0.6 | 0.327 | 8.64", "0.8 | 0.507 | 9.21", "0.9 | 0.599 | 9.26", "1.05 | 0.737 | 9.17", "1.4 | 1.045 | 8.48", "1.9 | 1.428 | 6.79", "2.6 | 1.811 | 4.2", "3.6 | 2.091 | 1.68", "apart | 2.242 | –"]}, "starts_on_the_coarser_mesh_r2SCAN": [{"start": "the rigid cut", "work_J_per_m2": 2.18, "ended": "as the one given"}, {"start": "the rigid cut", "cut": {"bonds_broken_in_the_cell": "6 Y–Y of 3.55 Å, 8 Y–Y of 3.69 Å", "outermost_atoms": "1 Y on both faces", "shape": "it shares one atomic plane's atoms between the sides"}, "work_J_per_m2": 2.86}, {"start": "a shake of the best", "work_J_per_m2": 2.18}], "relaxed_slab_r2SCAN": {"work_function_eV": 3.03, "outermost_atoms_of_either_face": [{"element": "Y", "depth_ang": 0.0, "moved_outwards_ang": -0.08, "moved_sideways_ang": 0.09, "neighbours_ang": "2 Y at 3.491, 1 Y at 3.570, 1 Y at 3.642, 2 Y at 3.668, 1 Y at 3.691"}, {"element": "Y", "depth_ang": 1.8, "moved_outwards_ang": -0.05, "moved_sideways_ang": 0.06, "neighbours_ang": "4 Y at 3.489, 1 Y at 3.616, 4 Y at 3.637, 1 Y at 3.679, 1 Y at 3.691"}], "structure": {"cell_ang": [[5.694, 0.0, 0.0], [0.0, 6.384, 0.0], [0.0, 0.0, 27.2]], "atoms_ang": ["Y -1.424 1.156 6.335", "Y -4.271 -1.156 6.335", "Y -1.424 4.320 8.139", "Y -4.271 2.064 8.139", "Y -1.424 7.476 9.904", "Y -4.271 5.292 9.904", "Y -1.424 10.640 11.779", "Y -4.271 8.512 11.779", "Y -1.424 13.831 13.621", "Y -4.271 11.704 13.621", "Y -1.424 17.023 15.464", "Y -4.271 14.895 15.464", "Y -1.424 20.243 17.339", "Y -4.271 18.059 17.339", "Y -1.424 23.471 19.104", "Y -4.271 21.215 19.104", "Y -1.424 26.691 20.908", "Y -4.271 24.379 20.908"]}}, "run_times": ["r²SCAN relaxation of the crystal, in VASP (2 atoms): 775 s on 16 vCPUs (AMD EPYC).", "a search of cuts and their faces on the learned potential PET-MAD (18 atoms): 120 s on 16 vCPUs (AMD EPYC).", "r²SCAN relaxation of a slab, in VASP, 2 runs (18 atoms): 1,621 to 3,230 s each on 16 vCPUs (AMD EPYC).", "r²SCAN relaxation of a slab, from a shake, in VASP (18 atoms): 1,725 s on 16 vCPUs (Intel Xeon).", "r²SCAN single point of a slab, in VASP, 4 runs (18 atoms): 555 to 2,041 s each on 16 vCPUs (AMD EPYC, Intel Xeon).", "r²SCAN single point of the closed cell, in VASP (18 atoms): 1,345 s on 16 vCPUs (AMD EPYC).", "r²SCAN single point of a partly opened cut, in VASP, 11 runs (18 atoms): 1,031 to 2,376 s each on 16 vCPUs (AMD EPYC, Intel Xeon).", "PBEsol relaxation of the crystal, in VASP (2 atoms): 134 s on 16 vCPUs (Intel Xeon).", "PBEsol single point of the closed cell, in VASP (18 atoms): 1,082 s on 16 vCPUs (AMD EPYC).", "PBEsol single point of a slab, in VASP, 2 runs (18 atoms): 616 to 733 s each on 16 vCPUs (AMD EPYC, Intel Xeon).", "PBEsol single point of a partly opened cut, in VASP (18 atoms): 1,395 s on 16 vCPUs (AMD EPYC).", "RPBE relaxation of the crystal, in VASP (2 atoms): 79 s on 16 vCPUs (Intel Xeon).", "RPBE single point of the closed cell, in VASP (18 atoms): 770 s on 16 vCPUs (Intel Xeon).", "RPBE single point of a slab, in VASP, 2 runs (18 atoms): 783 to 787 s each on 16 vCPUs (AMD EPYC).", "RPBE single point of a partly opened cut, in VASP (18 atoms): 1,257 s on 16 vCPUs (AMD EPYC).", "r²SCAN+rVV10 single point of the closed cell, in VASP (18 atoms): 944 s on 16 vCPUs (AMD EPYC).", "r²SCAN+rVV10 single point of a slab, in VASP, 2 runs (18 atoms): 1,753 to 1,909 s each on 16 vCPUs (AMD EPYC, Intel Xeon).", "r²SCAN+rVV10 single point of a partly opened cut, in VASP (18 atoms): 1,912 s on 16 vCPUs (AMD EPYC).", "a search of faces in a wider cell on the learned potential PET-MAD, 3 runs (36 atoms): 186 to 248 s each on 16 vCPUs (AMD EPYC).", "r²SCAN phonons and stiffness of the unstrained crystal, in VASP (36 atoms): 7,077 s on 32 vCPUs (AMD EPYC)."]}